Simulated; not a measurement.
{"formula": "CsBePaS4", "space_group": "P2_1/m", "property": "spin–orbit splittings at the band edges", "method": {"name": "r²SCAN with spin–orbit coupling", "program": "dft", "known_error": "In our tests on 11 semiconductors with no atom heavier than tellurium, r²SCAN's split-off energies were typically 5% under the measured ones (in Carrier and Wei, arXiv:cond-mat/0403409), while its gaps are usually too narrow, and its spin splittings have had only one test against measurement (Sakano et al., arXiv:1205.3005)."}, "notes": ["The bands, and so the gap, were made self-consistent with spin–orbit coupling, with no atom moved.", "The crystal has an inversion, which with time reversal keeps every level twofold, so no band's spins are split.", "Coordinates of k are in the reciprocal axes of the conventional cell.", "The remaining notes are on the crystal's structure and ground state.", "Few compounds of Pa have been made, so a missing competing phase is likelier than usual.", "The gap in r²SCAN+rVV10 is typically 20 to 30% too narrow, by our tests.", "With spin–orbit coupling a gap in r²SCAN+rVV10 is usually too narrow, so it needn't be nearer the real one than the gap without."], "values": {"r²SCAN_gap_without_the_coupling_eV": 1.32, "r²SCAN_gap_with_the_coupling_eV": 1.13, "valence_top_at": "Γ", "conduction_bottom_at": "zone-boundary point k = (0, 0, 0.5)", "valence_spin_splitting_meV": 0, "valence_spin_splitting_coefficient_α_eV_Å": 0, "conduction_spin_splitting_meV": 0, "conduction_spin_splitting_coefficient_α_eV_Å": 0}, "structure": {"cell": {"a": 6.101, "b": 6.432, "c": 9.192, "beta": 107.87}, "sites": [["Cs", "2e", 0.2034, 0.25, 0.4467], ["Be", "2e", 0.1305, 0.25, 0.8423], ["Pa", "2e", 0.6865, 0.25, 0.9474], ["S", "2e", 0.1333, 0.25, 0.0697], ["S", "2e", 0.7954, 0.25, 0.6955], ["S", "4f", 0.3296, 0.5037, 0.8096]], "relaxed_in": "r²SCAN+rVV10", "starting_structure": "a calculated one from the Alexandria database"}, "ground_state": {"method": "r²SCAN+rVV10", "program": "dft", "energy_above_hull_meV_per_atom": 39, "magnetic_order": "none"}, "notes_on_the_results": {"notes": ["Without the coupling, neither edge is a threefold level that lies clear of the other bands, so no split-off energy is given."]}, "run_times": {"this_property": ["r²SCAN single point (14 atoms, 30 k-points): 14 s on 4 vCPUs (Intel Xeon).", "r²SCAN single point (14 atoms, 120 k-points): 11 s on 16 vCPUs (Intel Xeon).", "r²SCAN single point with band energies (14 atoms, 30 k-points, bands at 91 k-points): 13 s on 16 vCPUs (Intel Xeon).", "r²SCAN single point with band energies (14 atoms, 30 k-points, bands at 35 k-points): 23 s on 4 vCPUs (Intel Xeon).", "r²SCAN+SOC single point with band energies (14 atoms, 30 k-points, with a search for the band edges over many further k-points): 27 s on 16 vCPUs (Intel Xeon).", "Together these used 16 vCPU-minutes."]}}